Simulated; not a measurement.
{"formula": "LaHP2O7·3H2O", "space_group": "Aea2", "property": "Bader charges", "method": {"name": "r²SCAN+rVV10, with Bader's analysis of the density", "program": "our DFT code", "known_error": "In our tests on over 100 crystals, our DFT code's and VASP's mean charges of an element differed by 0.01 e in the median, and by about 0.3 e at most, in perchlorates, where our DFT code's match a calculation with all the electrons."}, "notes": ["Sites are numbered by element in the order of the structure's list, and are given only where an element's atoms differ by 0.05 e or more.", "A Bader charge is not an oxidation state: in a salt it's usually smaller, and in an alloy it also counts how the atoms share the space.", "Our own script averages the atoms' charges, and gives any maximum of the density on a bond between two like atoms of a non-metal or metalloid to those atoms.", "The remaining notes are on the crystal's structure and ground state.", "The gap in r²SCAN+rVV10 is typically 20 to 30% too narrow, by our tests."], "structure": {"cell": {"a": 13.551, "b": 18.19, "c": 6.769}, "sites": [["La", "8b", 0.0701, 0.2077, 0.0026], ["H", "8b", 0.0856, 0.3852, 0.0797], ["H", "8b", 0.0461, 0.3812, 0.861], ["H", "8b", 0.114, 0.0501, 0.772], ["H", "8b", 0.0848, 0.114, 0.6299], ["H", "8b", 0.159, 0.0673, 0.2104], ["H", "8b", 0.2106, 0.1365, 0.2984], ["H", "8b", 0.2612, -0.0362, 0.2015], ["P", "8b", 0.1392, 0.4227, 0.503], ["P", "8b", 0.1648, 0.2694, 0.4958], ["O", "8b", 0.0386, 0.4039, 0.5809], ["O", "8b", 0.0451, 0.3566, 0.9891], ["O", "8b", 0.0968, 0.2559, 0.671], ["O", "8b", 0.0975, 0.273, 0.3146], ["O", "8b", 0.1177, 0.1034, 0.7545], ["O", "8b", 0.1412, 0.4505, 0.2918], ["O", "8b", 0.1477, 0.1182, 0.2499], ["O", "8b", 0.1934, 0.4782, 0.6423], ["O", "8b", 0.2098, 0.3517, 0.5196], ["O", "8b", 0.2475, 0.2201, 0.9792]], "relaxed_in": "r²SCAN+rVV10", "starting_structure": "a measured one from the Crystallography Open Database"}, "values": {"mean_charges_e": {"La": 2.34, "H": 0.64, "P": 3.87, "O": -1.45}, "charges_of_unlike_sites_e": {"H1": 0.63, "H2": 0.63, "H3": 0.63, "H4": 0.62, "H5": 0.64, "H6": 0.63, "H7": 0.68, "O1": -1.54, "O2": -1.24, "O3": -1.54, "O4": -1.54, "O5": -1.25, "O6": -1.52, "O7": -1.25, "O8": -1.49, "O9": -1.6, "O10": -1.54}, "mean_basin_volumes_Å3": {"La": 17.4, "H": 1.9, "P": 2.8, "O": 16.5}}, "ground_state": {"method": "r²SCAN+rVV10", "program": "our DFT code", "energy_above_hull_meV_per_atom": 19, "magnetic_order": "none"}, "notes_on_the_results": {"notes": ["The basins leave out 4% of the cell, where the density is under 0.001 electrons per bohr³."]}, "run_times": {"this_property": ["Our DFT code, r²SCAN+rVV10 single point with Bader charges (80 atoms, 48 k-points): 83 s on 16 vCPUs (Intel Xeon)."]}}